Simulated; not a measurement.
{"formula": "Ba6Sr7", "space_group": "R-3m", "property": "electric field gradients and quadrupole couplings", "method": {"name": "r²SCAN", "program": "dft", "known_error": "In our tests on 74 crystals, none a known magnet or with a U, 83 quadrupole couplings lay typically 10% from the measured ones, but small ones can be far off, and in four salts with nearly degenerate d orbitals Fe's Mössbauer splittings were mostly 1.6 to 3 times too large."}, "notes": ["The gradients are those of the magnetic state, whose order, uneven filling of the orbitals or slight distortion can give a site a gradient or an asymmetry that the structure's symmetry forbids. An NQR line leaves out the hyperfine field of that order, which would split it."], "caution": "Some of these results are doubtful; see the notes after them.", "structure": {"cell": {"a": 8.176, "c": 43.765}, "sites": [["Ba", "6c", 0, 0, 0.1678], ["Ba", "6c", 0, 0, 0.3504], ["Ba", "6c", 0, 0, 0.4534], ["Sr", "3a", 0, 0, 0], ["Sr", "18h", 0.166, 0.834, 0.7437]], "relaxed_in": "r²SCAN", "starting_structure": "a calculated one from the Alexandria database"}, "values": {"sites": null}, "ground_state": {"method": "r²SCAN", "program": "dft", "energy_above_hull_meV_per_atom": 20, "magnetic_order": "ferromagnetic", "kind_of_order_is_decided_in_this_method": false}, "notes_on_the_results": {"notes": ["The gradients are for atoms at rest. Vzz is the tensor's principal value of largest size, in 10²¹ V/m², and η its asymmetry. C_Q is the size of eQVzz/h, for ¹³⁷Ba, which has spin 3/2 and Q = +236 mb (Stone, IAEA, INDC(NDS)-0833, 2021). A site's number counts its element's sites in the structure's order. None is given as a value, since a gradient at Ba didn't settle.", "The gradient at Ba1 didn't settle, since its Vzz of about −2.25 changes by 1.74 on a coarser mesh of k-points.", "The gradient at Ba2 didn't settle, since its Vzz of about +1.89 changes by 1.42 on a coarser mesh of k-points.", "At Ba3, Vzz = +7.13 to +7.58 along c and η = 0, so ¹³⁷Ba has C_Q = 40.7 to 43.3 MHz and its NQR line at 20.3 to 21.6 MHz. A coarser mesh of k-points changes it by 9%.", "Vzz at other sites: Sr1 −0.74, Sr2 −2.09 to −1.84. Vzz at Sr is unsure, since it changes much with the k-points.", "At another element's site that isn't called unsure, a coarser mesh of k-points may change the gradient by up to a quarter, or by 0.04 × 10²¹ V/m² where it is small.", "The remaining notes are on the crystal's structure and ground state.", "The magnetic order is undecided, since no other order was obtained on this structure. DFT often gives a metal weak moments that the real one lacks, so this one's may not be real.", "A distortion to a lower symmetry shifts atoms by up to 0.10 Å, which is averaged out in the structure that is given."]}, "run_times": {"this_property": ["r²SCAN single point with electric field gradients, 2 runs (13 atoms, spin-polarised): 12 min (108 k-points) and 26 min (256 k-points) on 16 vCPUs (AMD EPYC)."]}}